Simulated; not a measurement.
{"material": "amorphous Y₀.₇La₀.₃O₁.₀₉N₀.₂₇ on Si", "family": "amorphous insulators on silicon, germanium and other cubic channels", "design": {"channel": "Si", "host": "Y", "guest": "La", "share": 0.3, "nitrogen": 0.2}, "what": "one periodic stack of amorphous Y₀.₇La₀.₃O₁.₀₉N₀.₂₇ and Si(001), with two interfaces", "formula": "La14Y32N16O61Si88", "method": "A stack is periodic, with two abrupt interfaces on Si(001), and has no native oxide, interlayer, hydrogen or fixed charge. The insulator has just enough extra anions to take the electrons of the faces' cut bonds. The insulator was melted and quenched between the faces by the learned potential PET-MAD, with every mass set to 25 u, under restraints that keep the channel whole, its back bonds free of anions, the anions apart and the film unpolarised. Then r²SCAN relaxed it for up to about eight steps at one k-point, with the channel's inner planes held, and lined up the two sides by the potentials at their atoms. The insulator's edges are medians over 6 cells of the glass alone, which PET-MAD quenched and r²SCAN relaxed. They are from PBE0 with 1/ε∞ of exact exchange, in one snapshot of PET-MAD's zero-point and 300 K vibrations. The channel's edges are HSE06's at r²SCAN's lattice, with the valence edge raised as spin–orbit coupling raises r²SCAN's. The code is our DFT code, but for the channel's lattice and spin–orbit shift and the glass's ε∞, which are VASP's.", "check_against_measurements": {"summary": "This method failed its check, against internal photoemission from one group on 12 channels and photoemission from seven groups on silicon. Between channels, a change in the insulator's conduction edge over the channel's valence edge was 0.68 eV off (root mean square), where 0.5 was allowed and predicting no change gives 0.70. A change of insulator was 0.69 eV off for electrons, against 0.64, and 0.87 for holes, against 0.92. Without silica, both were about twice as far off as predicting no change. Against internal photoemission, the conduction edges of insulators other than silica lay 0.5 eV too low on silicon, on average, and 0.5 eV too high on germanium. Barriers for holes were 0.7 eV too high on average, and Al₂O₃'s and HfO₂'s on silicon 0.9 to 2.3 eV too high. Nine of the alloy channels weren't compared, SiGe among them. The channel's gap, which the barrier for electrons subtracts, is unchecked, as are the density, the permittivity and the bonds.", "properties": {}}, "caveats": ["The potential feels no long-range field, and it sets where the ions near the interface end up, and so the interface's dipole. Melting eight pairs again in r²SCAN moved their mean barriers by up to 0.7 eV, and the standard errors leave that out.", "A stack has a gap if r²SCAN gives it over 0.3 eV at its one k-point. The others are averaged in, and the mean is unsound if they are the majority.", "By our own rule, a cell is partly crystallised if its cations' strongest Bragg peak is over half a perfect crystal's. Glassy ones have 0.15 to 0.4 of it, and some lie between.", "The hybrid's gaps of these glasses can miss those of real films by about 2 eV either way. Silica's is 9.9 eV against a measured 8.9 (Afanas'ev and Stesmans, 2000)."], "against_photoemission": "This very pair wasn't compared. In the check's Y₂O₃ on Si, the insulator's conduction edge over the channel's valence edge is 0.13 eV below the median of 2 series of measurements (whose values span 0.4 eV), and the barrier for holes is 0.14 eV below the median of 2 series of measurements (whose values span 0.8 eV). Nitrogen moves the valence edge, and this design may miss by another amount.", "this_stack": {"electron_barrier_ev": 1.141, "hole_barrier_ev": 1.481, "r2scan_gap_at_one_k_point_ev": 1.011}, "mean_of_all_stacks": {"electron_barrier_ev": 1.374, "hole_barrier_ev": 1.248, "percent_with_a_gap": 70.0}, "partly_crystallised": false, "strongest_bragg_peak_of_the_cations": 0.271, "mean_atom_of_the_channel_faces": {"bonds_to_insulator_anions": 2.0, "bonds_to_insulator_cations": 0.0, "bonds_along_the_face": 0.0, "share_with_under_four_bonds": 0.0}, "largest_force_left_ev_angstrom": 0.149, "quench_ps": 14.1, "structure_from_learned_potential": {"lattice_angstrom": [[10.88, 0.0, 0.0], [0.0, 10.88, 0.0], [0.0, 0.0, 32.117]], "sites_fractional": [["Si", 0.9485, 0.9862, 0.4256], ["Si", 0.2639, 0.264, 0.4209], ["Si", 0.0177, 0.5367, 0.4308], ["Si", 0.2279, 0.7258, 0.4277], ["Si", 0.5285, 0.0063, 0.4168], ["Si", 0.7222, 0.2263, 0.4155], ["Si", 0.456, 0.4654, 0.4353], ["Si", 0.7596, 0.7645, 0.4265], ["Si", 0.1205, 0.3833, 0.3836], ["Si", 0.3743, 0.1205, 0.3807], ["Si", 0.1158, 0.8763, 0.3859], ["Si", 0.3678, 0.6148, 0.3853], ["Si", 0.6087, 0.3803, 0.3834], ["Si", 0.87, 0.1237, 0.3763], ["Si", 0.6283, 0.862, 0.3768], ["Si", 0.8751, 0.6282, 0.3836], ["Si", 0.002, 0.2535, 0.3392], ["Si", 0.2448, 0.9956, 0.3402], ["Si", 0.9985, 0.7501, 0.3401], ["Si", 0.2468, 0.5002, 0.3393], ["Si", 0.4974, 0.2496, 0.3387], ["Si", 0.7474, 0.9946, 0.3361], ["Si", 0.492, 0.7404, 0.3395], ["Si", 0.748, 0.4997, 0.3413], ["Si", 0.125, 0.125, 0.2964], ["Si", 0.375, 0.375, 0.2964], ["Si", 0.125, 0.625, 0.2964], ["Si", 0.375, 0.875, 0.2964], ["Si", 0.625, 0.125, 0.2964], ["Si", 0.875, 0.375, 0.2964], ["Si", 0.625, 0.625, 0.2964], ["Si", 0.875, 0.875, 0.2964], ["Si", 0.0, 0.0, 0.2541], ["Si", 0.25, 0.25, 0.2541], ["Si", 0.0, 0.5, 0.2541], ["Si", 0.25, 0.75, 0.2541], ["Si", 0.5, 0.0, 0.2541], ["Si", 0.75, 0.25, 0.2541], ["Si", 0.5, 0.5, 0.2541], ["Si", 0.75, 0.75, 0.2541], ["Si", 0.125, 0.375, 0.2117], ["Si", 0.375, 0.125, 0.2117], ["Si", 0.125, 0.875, 0.2117], ["Si", 0.375, 0.625, 0.2117], ["Si", 0.625, 0.375, 0.2117], ["Si", 0.875, 0.125, 0.2117], ["Si", 0.625, 0.875, 0.2117], ["Si", 0.875, 0.625, 0.2117], ["Si", 0.0, 0.25, 0.1694], ["Si", 0.25, 0.0, 0.1694], ["Si", 0.0, 0.75, 0.1694], ["Si", 0.25, 0.5, 0.1694], ["Si", 0.5, 0.25, 0.1694], ["Si", 0.75, 0.0, 0.1694], ["Si", 0.5, 0.75, 0.1694], ["Si", 0.75, 0.5, 0.1694], ["Si", 0.125, 0.125, 0.127], ["Si", 0.375, 0.375, 0.127], ["Si", 0.125, 0.625, 0.127], ["Si", 0.375, 0.875, 0.127], ["Si", 0.625, 0.125, 0.127], ["Si", 0.875, 0.375, 0.127], ["Si", 0.625, 0.625, 0.127], ["Si", 0.875, 0.875, 0.127], ["Si", 0.0008, 0.0012, 0.0851], ["Si", 0.2471, 0.2541, 0.0848], ["Si", 0.0031, 0.4981, 0.0829], ["Si", 0.2504, 0.7504, 0.0831], ["Si", 0.4999, 0.0019, 0.0837], ["Si", 0.7522, 0.2484, 0.0835], ["Si", 0.4983, 0.5017, 0.0831], ["Si", 0.7497, 0.7517, 0.0848], ["Si", 0.1265, 0.3729, 0.0384], ["Si", 0.3747, 0.1331, 0.0433], ["Si", 0.1299, 0.884, 0.0421], ["Si", 0.3705, 0.6247, 0.0382], ["Si", 0.6278, 0.3748, 0.0414], ["Si", 0.883, 0.1269, 0.0408], ["Si", 0.631, 0.8815, 0.0408], ["Si", 0.8798, 0.6308, 0.0426], ["Si", 0.0205, 0.2293, 0.9944], ["Si", 0.2328, 0.0333, 0.9999], ["Si", 0.9886, 0.7752, 0.0014], ["Si", 0.2736, 0.4702, 0.9939], ["Si", 0.4805, 0.2705, 0.9994], ["Si", 0.7849, 0.9817, 0.9978], ["Si", 0.5232, 0.7354, 0.0009], ["Si", 0.7358, 0.5245, 0.0021], ["N", 0.8435, 0.8875, 0.4445], ["O", 0.162, 0.348, 0.6719], ["Y", 0.1919, 0.2009, 0.7283], ["O", 0.1203, 0.9001, 0.5269], ["O", 0.9409, 0.2972, 0.9575], ["O", 0.579, 0.8587, 0.5393], ["La", 0.9487, 0.7638, 0.5066], ["O", 0.1503, 0.4042, 0.7743], ["O", 0.7348, 0.0368, 0.9532], ["O", 0.8822, 0.8726, 0.9842], ["La", 0.801, 0.0001, 0.8748], ["O", 0.9816, 0.6471, 0.7853], ["Y", 0.6199, 0.5902, 0.7481], ["O", 0.99, 0.274, 0.5339], ["O", 0.7804, 0.2078, 0.8803], ["Y", 0.7385, 0.5074, 0.6547], ["La", 0.9982, 0.066, 0.5567], ["O", 0.6313, 0.1132, 0.4328], ["La", 0.0037, 0.5203, 0.9237], ["Y", 0.2689, 0.4865, 0.7201], ["Y", 0.5501, 0.5079, 0.5662], ["O", 0.9449, 0.4797, 0.4728], ["O", 0.6019, 0.3995, 0.8944], ["O", 0.5098, 0.9377, 0.4613], ["Y", 0.5812, 0.2489, 0.7268], ["N", 0.1247, 0.6316, 0.4523], ["O", 0.8347, 0.9285, 0.5411], ["N", 0.3205, 0.8587, 0.6339], ["O", 0.6977, 0.4005, 0.7135], ["Y", 0.8177, 0.0154, 0.6674], ["O", 0.8886, 0.277, 0.7949], ["Y", 0.1923, 0.0862, 0.9089], ["N", 0.3621, 0.3471, 0.451], ["O", 0.5564, 0.1804, 0.6649], ["O", 0.1128, 0.533, 0.5675], ["N", 0.7899, 0.6345, 0.7103], ["Y", 0.8029, 0.7115, 0.8181], ["O", 0.3135, 0.5232, 0.6481], ["La", 0.4615, 0.7977, 0.8429], ["La", 0.2668, 0.5332, 0.52], ["N", 0.1267, 0.127, 0.9766], ["O", 0.1133, 0.6698, 0.8806], ["N", 0.719, 0.4292, 0.5411], ["La", 0.6516, 0.1981, 0.5943], ["O", 0.4373, 0.1049, 0.5956], ["Y", 0.9136, 0.4621, 0.5581], ["O", 0.1172, 0.0973, 0.6131], ["N", 0.2764, 0.246, 0.8732], ["O", 0.3111, 0.9765, 0.9595], ["Y", 0.7196, 0.339, 0.8326], ["Y", 0.1166, 0.5326, 0.6363], ["O", 0.218, 0.5123, 0.9476], ["La", 0.4429, 0.1216, 0.8341], ["Y", 0.1494, 0.9588, 0.6646], ["Y", 0.5254, 0.993, 0.9428], ["O", 0.1744, 0.1885, 0.4526], ["O", 0.2695, 0.7257, 0.8029], ["La", 0.9093, 0.4578, 0.7495], ["O", 0.1158, 0.1137, 0.7851], ["La", 0.3538, 0.9165, 0.5641], ["O", 0.8691, 0.669, 0.5605], ["N", 0.9985, 0.1337, 0.7011], ["Y", 0.6179, 0.5974, 0.9154], ["Y", 0.7153, 0.482, 0.4762], ["O", 0.0881, 0.5922, 0.7005], ["La", 0.1118, 0.9157, 0.8177], ["Y", 0.3357, 0.8161, 0.7453], ["Y", 0.0858, 0.2618, 0.8333], ["Y", 0.722, 0.8054, 0.5845], ["Y", 0.6187, 0.9179, 0.7586], ["N", 0.7121, 0.6969, 0.4711], ["O", 0.5462, 0.1969, 0.9602], ["O", 0.028, 0.4385, 0.8604], ["Y", 0.4306, 0.2288, 0.5132], ["O", 0.4154, 0.6234, 0.7246], ["O", 0.9926, 0.0556, 0.4696], ["N", 0.8699, 0.9218, 0.8066], ["N", 0.5633, 0.9881, 0.8775], ["Y", 0.3806, 0.4005, 0.9064], ["O", 0.0562, 0.7113, 0.9624], ["La", 0.3763, 0.2952, 0.6376], ["O", 0.789, 0.2831, 0.4564], ["O", 0.0359, 0.0771, 0.8676], ["Y", 0.5078, 0.7367, 0.4878], ["O", 0.6095, 0.1492, 0.5251], ["O", 0.7512, 0.5101, 0.797], ["O", 0.9212, 0.4372, 0.6289], ["O", 0.3155, 0.0731, 0.5149], ["O", 0.4041, 0.6684, 0.547], ["O", 0.6303, 0.6445, 0.6145], ["O", 0.4205, 0.6041, 0.8925], ["O", 0.386, 0.3763, 0.5565], ["Y", 0.9735, 0.7462, 0.7185], ["O", 0.6259, 0.6258, 0.9882], ["Y", 0.9882, 0.2677, 0.4689], ["O", 0.9544, 0.8707, 0.6635], ["Y", 0.7315, 0.2757, 0.939], ["N", 0.6141, 0.7431, 0.7935], ["O", 0.1447, 0.868, 0.7319], ["O", 0.3044, 0.7958, 0.4652], ["O", 0.7742, 0.4856, 0.9539], ["N", 0.5067, 0.5259, 0.4806], ["Y", 0.4693, 0.0007, 0.6581], ["La", 0.4442, 0.6898, 0.6522], ["La", 0.2535, 0.7438, 0.9259], ["O", 0.7446, 0.7038, 0.8823], ["O", 0.5103, 0.855, 0.7053], ["O", 0.5745, 0.3952, 0.6229], ["O", 0.5835, 0.2445, 0.7975], ["N", 0.3886, 0.3766, 0.977], ["N", 0.4335, 0.9547, 0.7884], ["Y", 0.1352, 0.5788, 0.8207], ["O", 0.6638, 0.949, 0.6288], ["O", 0.8511, 0.1428, 0.6149], ["Y", 0.009, 0.2417, 0.6444], ["O", 0.2974, 0.084, 0.6879], ["Y", 0.9049, 0.0994, 0.7638], ["Y", 0.6852, 0.9869, 0.4978], ["Y", 0.2017, 0.9865, 0.4719], ["O", 0.3847, 0.3213, 0.7185], ["O", 0.4943, 0.7851, 0.9535], ["O", 0.7264, 0.0737, 0.7282], ["O", 0.2583, 0.9149, 0.8756]]}, "structure_after_r2scan": {"lattice_angstrom": [[10.88, 0.0, 0.0], [0.0, 10.88, 0.0], [0.0, 0.0, 32.117]], "sites_fractional": [["Si", 0.9536, 0.9868, 0.4254], ["Si", 0.2658, 0.2668, 0.422], ["Si", 0.0223, 0.5353, 0.4308], ["Si", 0.2296, 0.7276, 0.4274], ["Si", 0.5293, 0.009, 0.4173], ["Si", 0.7242, 0.2277, 0.4156], ["Si", 0.4637, 0.4679, 0.4339], ["Si", 0.7622, 0.7672, 0.4271], ["Si", 0.1221, 0.383, 0.3838], ["Si", 0.3728, 0.1212, 0.3815], ["Si", 0.1168, 0.8765, 0.3859], ["Si", 0.37, 0.6165, 0.3853], ["Si", 0.6111, 0.3808, 0.3829], ["Si", 0.8712, 0.124, 0.3767], ["Si", 0.629, 0.864, 0.3774], ["Si", 0.8765, 0.6283, 0.3846], ["Si", 0.0024, 0.2539, 0.3392], ["Si", 0.2455, 0.996, 0.3402], ["Si", 0.9991, 0.7499, 0.3401], ["Si", 0.2484, 0.5009, 0.3392], ["Si", 0.4976, 0.2491, 0.3388], ["Si", 0.748, 0.9951, 0.3362], ["Si", 0.4933, 0.7421, 0.3395], ["Si", 0.7496, 0.5003, 0.3411], ["Si", 0.125, 0.125, 0.2964], ["Si", 0.375, 0.375, 0.2964], ["Si", 0.125, 0.625, 0.2964], ["Si", 0.375, 0.875, 0.2964], ["Si", 0.625, 0.125, 0.2964], ["Si", 0.875, 0.375, 0.2964], ["Si", 0.625, 0.625, 0.2964], ["Si", 0.875, 0.875, 0.2964], ["Si", 0.0, 0.0, 0.2541], ["Si", 0.25, 0.25, 0.2541], ["Si", 0.0, 0.5, 0.2541], ["Si", 0.25, 0.75, 0.2541], ["Si", 0.5, 0.0, 0.2541], ["Si", 0.75, 0.25, 0.2541], ["Si", 0.5, 0.5, 0.2541], ["Si", 0.75, 0.75, 0.2541], ["Si", 0.125, 0.375, 0.2117], ["Si", 0.375, 0.125, 0.2117], ["Si", 0.125, 0.875, 0.2117], ["Si", 0.375, 0.625, 0.2117], ["Si", 0.625, 0.375, 0.2117], ["Si", 0.875, 0.125, 0.2117], ["Si", 0.625, 0.875, 0.2117], ["Si", 0.875, 0.625, 0.2117], ["Si", 0.0, 0.25, 0.1694], ["Si", 0.25, 0.0, 0.1694], ["Si", 0.0, 0.75, 0.1694], ["Si", 0.25, 0.5, 0.1694], ["Si", 0.5, 0.25, 0.1694], ["Si", 0.75, 0.0, 0.1694], ["Si", 0.5, 0.75, 0.1694], ["Si", 0.75, 0.5, 0.1694], ["Si", 0.125, 0.125, 0.127], ["Si", 0.375, 0.375, 0.127], ["Si", 0.125, 0.625, 0.127], ["Si", 0.375, 0.875, 0.127], ["Si", 0.625, 0.125, 0.127], ["Si", 0.875, 0.375, 0.127], ["Si", 0.625, 0.625, 0.127], ["Si", 0.875, 0.875, 0.127], ["Si", 0.0017, 0.9998, 0.0858], ["Si", 0.2465, 0.2545, 0.0848], ["Si", 0.0035, 0.4975, 0.0831], ["Si", 0.2515, 0.749, 0.0835], ["Si", 0.5008, 0.001, 0.0839], ["Si", 0.7525, 0.2474, 0.0841], ["Si", 0.4977, 0.5015, 0.0833], ["Si", 0.7506, 0.7509, 0.0846], ["Si", 0.125, 0.3728, 0.038], ["Si", 0.3745, 0.1314, 0.0441], ["Si", 0.1307, 0.8819, 0.043], ["Si", 0.3698, 0.6235, 0.0378], ["Si", 0.6252, 0.3713, 0.0422], ["Si", 0.8847, 0.1262, 0.0423], ["Si", 0.631, 0.8802, 0.0407], ["Si", 0.8809, 0.6295, 0.0424], ["Si", 0.0207, 0.2258, 0.995], ["Si", 0.2336, 0.0302, 0.001], ["Si", 0.9896, 0.776, 0.0016], ["Si", 0.2708, 0.4713, 0.9934], ["Si", 0.4778, 0.2684, 0.9994], ["Si", 0.7871, 0.982, 0.9996], ["Si", 0.5244, 0.7324, 0.0009], ["Si", 0.7341, 0.5204, 0.004], ["N", 0.8474, 0.8899, 0.4443], ["O", 0.1751, 0.3437, 0.6716], ["Y", 0.2028, 0.2005, 0.7301], ["O", 0.1279, 0.9026, 0.5273], ["O", 0.9363, 0.2865, 0.9586], ["O", 0.5826, 0.8566, 0.5407], ["La", 0.9591, 0.7643, 0.5055], ["O", 0.1615, 0.4015, 0.7744], ["O", 0.7381, 0.0407, 0.9553], ["O", 0.8835, 0.8735, 0.9845], ["La", 0.8242, 0.006, 0.877], ["O", 0.9954, 0.6441, 0.785], ["Y", 0.637, 0.5922, 0.7492], ["O", 0.9918, 0.2696, 0.535], ["O", 0.788, 0.2091, 0.8814], ["Y", 0.7496, 0.5021, 0.6547], ["La", 0.0046, 0.063, 0.5578], ["O", 0.6299, 0.1178, 0.4336], ["La", 0.9847, 0.5447, 0.9179], ["Y", 0.2834, 0.4846, 0.7204], ["Y", 0.5577, 0.5025, 0.567], ["O", 0.9526, 0.4774, 0.4733], ["O", 0.6031, 0.3956, 0.8947], ["O", 0.5139, 0.9371, 0.4615], ["Y", 0.5936, 0.2464, 0.7287], ["N", 0.127, 0.633, 0.4521], ["O", 0.8398, 0.9282, 0.5415], ["N", 0.3317, 0.8545, 0.6378], ["O", 0.7075, 0.3988, 0.7145], ["Y", 0.8252, 0.0106, 0.6694], ["O", 0.8985, 0.2726, 0.7964], ["Y", 0.1995, 0.085, 0.9104], ["N", 0.3691, 0.3505, 0.4495], ["O", 0.5727, 0.1733, 0.6675], ["O", 0.1245, 0.5236, 0.5678], ["N", 0.8054, 0.6289, 0.7106], ["Y", 0.8241, 0.7025, 0.8212], ["O", 0.328, 0.5191, 0.6495], ["La", 0.4676, 0.7949, 0.8441], ["La", 0.2761, 0.5254, 0.5194], ["N", 0.1286, 0.1241, 0.9778], ["O", 0.1098, 0.685, 0.8766], ["N", 0.7281, 0.4353, 0.5409], ["La", 0.6602, 0.189, 0.595], ["O", 0.4473, 0.0979, 0.5997], ["Y", 0.9235, 0.4613, 0.5581], ["O", 0.127, 0.0914, 0.6147], ["N", 0.2837, 0.2421, 0.8741], ["O", 0.3129, 0.9715, 0.961], ["Y", 0.7301, 0.3385, 0.8335], ["Y", 0.1304, 0.525, 0.6363], ["O", 0.2184, 0.5172, 0.9472], ["La", 0.4543, 0.1184, 0.836], ["Y", 0.1607, 0.9572, 0.6671], ["Y", 0.5314, 0.9891, 0.944], ["O", 0.1832, 0.1962, 0.4571], ["O", 0.2818, 0.7225, 0.803], ["La", 0.9213, 0.4518, 0.7495], ["O", 0.1273, 0.1132, 0.7871], ["La", 0.3611, 0.9207, 0.567], ["O", 0.8841, 0.67, 0.5604], ["N", 0.0107, 0.1351, 0.7031], ["Y", 0.6279, 0.5862, 0.9153], ["Y", 0.7221, 0.4864, 0.4763], ["O", 0.1053, 0.5902, 0.7002], ["La", 0.1245, 0.908, 0.8188], ["Y", 0.3491, 0.8157, 0.7459], ["Y", 0.0955, 0.2609, 0.835], ["Y", 0.7302, 0.8008, 0.5839], ["Y", 0.6333, 0.915, 0.7635], ["N", 0.7161, 0.7025, 0.4725], ["O", 0.5425, 0.1947, 0.9602], ["O", 0.0398, 0.4425, 0.8599], ["Y", 0.443, 0.2284, 0.5096], ["O", 0.4305, 0.6202, 0.7263], ["O", 0.0016, 0.0549, 0.4691], ["N", 0.8862, 0.9172, 0.8098], ["N", 0.5722, 0.9804, 0.879], ["Y", 0.3823, 0.3997, 0.9073], ["O", 0.0563, 0.7182, 0.961], ["La", 0.3886, 0.288, 0.6397], ["O", 0.7914, 0.2852, 0.4564], ["O", 0.0414, 0.0774, 0.8701], ["Y", 0.5099, 0.7357, 0.4884], ["O", 0.6175, 0.1446, 0.5261], ["O", 0.7654, 0.5074, 0.797], ["O", 0.9326, 0.4335, 0.6296], ["O", 0.3293, 0.0719, 0.5157], ["O", 0.4108, 0.6603, 0.5474], ["O", 0.6411, 0.6389, 0.6154], ["O", 0.4258, 0.6007, 0.8924], ["O", 0.3985, 0.3681, 0.5551], ["Y", 0.9881, 0.7405, 0.7193], ["O", 0.6265, 0.6222, 0.9883], ["Y", 0.9909, 0.2663, 0.4699], ["O", 0.9666, 0.8719, 0.6671], ["Y", 0.7341, 0.2693, 0.941], ["N", 0.632, 0.7387, 0.7987], ["O", 0.1556, 0.8671, 0.7346], ["O", 0.308, 0.7966, 0.4646], ["O", 0.7712, 0.4759, 0.9564], ["N", 0.5148, 0.5258, 0.4796], ["Y", 0.4826, 0.9952, 0.6615], ["La", 0.4575, 0.6865, 0.6535], ["La", 0.2565, 0.7414, 0.9258], ["O", 0.7958, 0.6462, 0.8862], ["O", 0.5293, 0.8515, 0.7091], ["O", 0.5861, 0.3869, 0.6233], ["O", 0.5961, 0.2398, 0.7991], ["N", 0.3858, 0.3755, 0.978], ["N", 0.4448, 0.9502, 0.7903], ["Y", 0.1485, 0.5763, 0.8204], ["O", 0.6744, 0.9403, 0.6303], ["O", 0.8603, 0.1376, 0.6172], ["Y", 0.0195, 0.2372, 0.6452], ["O", 0.3101, 0.0811, 0.6905], ["Y", 0.9195, 0.0952, 0.7655], ["Y", 0.69, 0.9816, 0.4977], ["Y", 0.2115, 0.9896, 0.4728], ["O", 0.3974, 0.3183, 0.7198], ["O", 0.4963, 0.7818, 0.9534], ["O", 0.74, 0.0668, 0.7312], ["O", 0.2664, 0.9152, 0.8764]]}, "definitions": "The barrier for holes is the channel's valence edge less the insulator's, and that for electrons is the insulator's conduction edge less the channel's. By our own rule, the glass's valence edge passes over one filled level for every 20 anions, which in oxides usually puts it 0.2 to 0.7 eV under the highest, and with nitrogen can put it further. Its conduction edge passes over up to as many empty levels that are spread over fewer than ten atoms.", "run_times": ["r²SCAN and HSE06 on the channel's crystal in our DFT code (8 atoms): 26 s on 16 vCPUs (Intel Xeon).", "melt, quench and vibrations of the glass with PET-MAD, 6 runs (97 atoms): 1,737 to 1,925 s each on 4 vCPUs (AMD EPYC).", "r²SCAN relaxation of the glass in our DFT code, 6 runs (97 atoms): 160 to 676 s each on 16 vCPUs (AMD EPYC, Intel Xeon).", "levels of the glass in our DFT code, once with HSE06 and twice with dielectric-dependent PBE0, 6 runs (97 atoms): 251 to 641 s each on 16 vCPUs (AMD EPYC, Intel Xeon).", "melt and quench of the insulator on the channel with PET-MAD, 10 runs (211 atoms): 468 to 2,856 s each on 16 vCPUs (AMD EPYC, Intel Xeon).", "r²SCAN relaxation of the stack in our DFT code, 10 runs (211 atoms): 147 to 330 s each on 16 vCPUs (AMD EPYC, Intel Xeon)."]}